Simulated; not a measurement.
{"formula": "C12H8FeN4S2", "space_group": "C2/c", "property": "Bader charges", "method": {"name": "r²SCAN+rVV10, with Bader's analysis of the density", "program": "our DFT code", "known_error": "In our tests on over 100 crystals, our DFT code's and VASP's mean charges of an element differed by 0.01 e in the median, and by about 0.3 e at most, in perchlorates, where our DFT code's match a calculation with all the electrons."}, "notes": ["Sites are numbered by element in the order of the structure's list, and are given only where an element's atoms differ by 0.05 e or more.", "A Bader charge is not an oxidation state: in a salt it's usually smaller, and in an alloy it also counts how the atoms share the space.", "Our own script averages the atoms' charges, and gives any maximum of the density on a bond between two like atoms of a non-metal or metalloid to those atoms.", "The remaining notes are on the crystal's structure and ground state.", "The gap in r²SCAN+rVV10 is typically 20 to 30% too narrow, by our tests."], "caution": "The crystal's structure or ground state is in some doubt; see the notes after the results.", "structure": {"cell": {"a": 10.987, "b": 11.119, "c": 10.867, "beta": 113.21}, "sites": [["Fe", "4e", 0, 0.0027, 0.25], ["C", "4e", 0, 0.4362, 0.25], ["C", "4e", 0, 0.5681, 0.25], ["C", "8f", 0.0172, 0.2417, 0.6526], ["C", "8f", 0.0212, 0.3659, 0.651], ["C", "8f", 0.0906, 0.2461, 0.2227], ["C", "8f", 0.0911, 0.3701, 0.2175], ["C", "8f", 0.1473, 0.0003, 0.0648], ["N", "4e", 0, 0.1823, 0.25], ["N", "4e", 0, 0.8221, 0.25], ["N", "8f", 0.1031, 0.0024, 0.1467], ["H", "8f", 0.0284, 0.1907, 0.5731], ["H", "8f", 0.0372, 0.4101, 0.5698], ["H", "8f", 0.1653, 0.1951, 0.2042], ["H", "8f", 0.1663, 0.4141, 0.1928], ["S", "8f", 0.1987, 0.0044, 0.4425]], "relaxed_in": "r²SCAN+rVV10", "starting_structure": "a measured one from the Crystallography Open Database"}, "values": {"mean_charges_e": {"Fe": 1.22, "C": 0.25, "N": -1.34, "H": 0.09, "S": 0.2}, "charges_of_unlike_sites_e": {"C1": -0.01, "C2": 0.0, "C3": 0.51, "C4": -0.02, "C5": 0.51, "C6": -0.02, "C7": 0.54, "N1": -1.28, "N2": -1.28, "N3": -1.4}, "mean_basin_volumes_Å3": {"Fe": 8.5, "C": 10.7, "N": 13.3, "H": 5.9, "S": 27.4}}, "ground_state": {"method": "r²SCAN+rVV10", "program": "our DFT code", "energy_above_hull_meV_per_atom": 249, "magnetic_order": "none"}, "notes_on_the_results": {"notes": ["The basins leave out 4% of the cell, where the density is under 0.001 electrons per bohr³.", "The remaining notes are on the crystal's structure and ground state.", "Its volume ends 11% smaller than in the measured structure from which it began. The calculation leaves out thermal and zero-point expansion.", "An atom of Fe has a shortest bond of 1.88 Å, against 2.11 in the starting structure. So it may have ended in a lower spin state than the real crystal's, and then the structure, moments and gap aren't the real one's."]}, "run_times": {"this_property": ["Our DFT code, r²SCAN+rVV10 single point with Bader charges (54 atoms, 64 k-points): 36 s on 16 vCPUs (AMD EPYC)."]}}